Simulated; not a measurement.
{"formula": "Mg3MnTa2N6", "space_group": "C2/m", "property": "magnetic ground state among collinear orders", "method": {"name": "r²SCAN", "program": "dft", "known_error": "On metals of V to Ni other than oxides and halides in our tests, it told rightly whether a magnet has a net moment or is an antiferromagnet in 82 of 96, made strong magnets' net moments 14% too large on average, and gave moments to 13 of 22 that have no magnetic order. Its competing phases and elements may have used any of our builds. Put on one zero, their energies agreed within 0.13 meV per atom in nine of ten, but about one magnetic run in fifty ended in another state."}, "notes": ["The moments are spins alone, and a site's is that within a sphere whose radius is about 0.4 of its atom's shortest bond.", "A label such as N1 counts that element's sites, in the structure's order.", "The values with spin–orbit coupling rest on a further run, with no atom moved and the spins started along c. All the others leave it out.", "Plain r²SCAN's moments in the antiferromagnetic metals that we tested were about right where the measured ones are large, but 1 to 2 μB too high where those are about 2 μB or less. Plain r²SCAN also gives moments, small or large, to many metals that have no magnetic order."], "caution": "Some of these results are doubtful; see the notes after them.", "values": {"magnetic_order": "antiferromagnetic", "kind_of_order_is_decided_in_this_method": true, "net_moment_μB_per_formula_unit": 0.0, "site_moments_μB": {"Mn": [3.96, -3.96], "N1": [0.06, -0.06]}, "with_spin_orbit": {"sizes_of_spin_moments_μB": {"Mn": 3.95}}, "without_it_on_the_same_k_points": {"sizes_of_spin_moments_μB": {"Mn": 3.95}}, "list_of_orders": [{"order": "the ground state's order (spins opposed in all of the Mn–Mn pairs at 3.08 Å, none at 6.16 Å, all at 6.20 Å, none at 6.93 Å and half at 6.96 Å)", "energy_meV_per_magnetic_atom": -37}, {"order": "spins opposed in all of the Mn–Mn pairs at 3.08 Å, none at 6.16 Å, none at 6.20 Å, all at 6.93 Å and half at 6.96 Å", "energy_meV_per_magnetic_atom": -37}, {"order": "spins opposed in none of the Mn–Mn pairs at 3.08 Å, none at 6.16 Å, all at 6.20 Å, all at 6.93 Å and none at 6.96 Å", "energy_meV_per_magnetic_atom": -5.8}, {"order": "spins opposed in none of the Mn–Mn pairs at 3.08 Å, none at 6.16 Å, none at 6.20 Å, none at 6.93 Å and all at 6.96 Å", "energy_meV_per_magnetic_atom": -2.1}, {"order": "parallel spins", "energy_meV_per_magnetic_atom": 0}]}, "structure": {"cell": {"a": 13.575, "b": 3.082, "c": 6.204, "beta": 103.25}, "sites": [["Mg", "2a", 0, 0, 0], ["Mg", "4i", 0.3367, 0, 0.6673], ["Mn", "2c", 0, 0, 0.5], ["Ta", "4i", 0.3432, 0, 0.1752], ["N", "4i", 0.1709, 0, 0.6029], ["N", "4i", 0.1695, 0, 0.0685], ["N", "4i", 0.5078, 0, 0.7578]], "relaxed_in": "r²SCAN", "starting_structure": "a calculated one from the Alexandria database"}, "ground_state": {"method": "r²SCAN", "program": "dft", "energy_above_hull_meV_per_atom": 45}, "notes_on_the_results": {"notes": ["By their coarse meshes of k-points, the list's energies can be several meV off.", "Spins are opposed in all of the Mn–Mn pairs at 3.08 Å. The spins form alternating (1 1 −1) layers, 2.7 Å apart.", "This is the lowest state found from 18 collinear starts. The list's distances and energies, per Mn, are from rougher runs with fewer k-points, on one structure close to the final one. With the two compared states relaxed and with the full k-points, this state lies 37 meV per Mn below parallel spins.", "In its magnetic order, a distortion shifts atoms by up to 0.03 Å, which is averaged out in the structure that is given.", "The ground state's bands, in r²SCAN, touch or overlap only slightly, and that functional can close a real gap."]}}